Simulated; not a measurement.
{"formula": "CaRuB", "space_group": "P-6m2", "property": "relaxed structure and formation energy", "method": {"name": "r²SCAN", "program": "dft", "known_error": "On alloys and other crystals with few anions or none in our tests, it missed measured formation enthalpies by 0.05 eV per atom and volumes by 1.5% on average. Its competing phases and elements may have used any of our builds. Put on one zero, their energies agreed within 0.13 meV per atom in nine of ten, but about one magnetic run in fifty ended in another state."}, "notes": ["A learned potential took the relaxation's first steps, and DFT finished it. No distortion of lower symmetry was looked for, except any that an order of spins or orbitals brings, so the crystal may be unstable against one.", "The hull is built from a list of measured and predicted phases of these elements, in the same method. Most of those were relaxed by a learned potential and then loosely by DFT, which in a few left the potential's cell as it was.", "In our tests the cohesive energies of 22 transition metals missed by 0.4 eV per atom on average, and a compound carries its elements' errors in proportion.", "The states at the Fermi level are averaged over about 0.1 eV.", "The formation energy is relative to fcc Ca, hcp Ru and α-rhombohedral B."], "structure": {"cell": {"a": 3.576, "c": 4.448}, "sites": [["Ca", "1a", 0, 0, 0], ["Ru", "1d", "1/3", "2/3", 0.5], ["B", "1f", "2/3", "1/3", 0.5]], "relaxed_in": "r²SCAN", "before_relaxation": {"source": "a calculated one from the Alexandria database", "space_group": "P-6m2", "cell": {"a": 3.611, "c": 4.424}, "sites": [["Ca", "1a", 0, 0, 0], ["Ru", "1d", "1/3", "2/3", 0.5], ["B", "1f", "2/3", "1/3", 0.5]]}}, "values": {"formation_energy_eV_per_atom": -0.278, "energy_above_hull_meV_per_atom": 82, "cohesive_energy_eV_per_atom": 5.14, "band_gap_eV": 0.0, "states_at_fermi_level_per_eV_per_atom": 0.31, "unenhanced_sommerfeld_coefficient_mJ_per_K2_per_mol_of_atoms": 0.74, "density_g_per_cm3": 5.12, "volume_Å3_per_atom": 16.42, "magnetic_order": "none", "dimensions_of_bonding": 3, "is_polar": false, "nearest_neighbours_Å": {"Ru–B": 2.06, "Ca–B": 3.03}, "neighbours": {"Ca": "6 B at 3.03 Å, 6 Ru at 3.03 Å and 6 Ca at 3.58 Å [distorted CaB₆ trigonal prism]", "Ru": "3 B at 2.06 Å and 6 Ca at 3.03 Å [RuB₃ trigonal plane]", "B": "3 Ru at 2.06 Å and 6 Ca at 3.03 Å"}, "shortest_distances_of_other_pairs_Å": {"Ru–Ru": 3.58}, "lowest_mixture_of_other_formulas": [{"formula": "CaRu2B2", "space_group": "I4/mmm", "share_of_atoms": 0.833, "formation_energy_eV_per_atom": -0.421, "structure_is_from": "Alexandria"}, {"formula": "Ca", "share_of_atoms": 0.167}], "energy_above_that_mixture_meV_per_atom": 72}, "notes_on_the_results": {"notes": ["The crystal lies 82 meV per atom above another structure of this formula, one from Alexandria in space group P4/nmm. That structure has a formation energy of −0.360 eV per atom and 21.4 Å³ per atom, and is listed with 6 atoms in its primitive cell. On its own mesh of k-points, that structure's gap is zero in r²SCAN.", "No lower state came from starting with parallel spins."]}, "run_times": {"relaxation_and_ground_state": ["The learned potential PET-MAD, first guess at the structure, which DFT may not use (3 atoms): 14 s on 4 vCPUs (Intel Xeon).", "r²SCAN single point, 4 runs (3 atoms): from 6 s (800 k-points, light settings) to 12 s (800 k-points, spin-polarised, light settings) on 4 vCPUs (Intel Xeon), summing to 37 s.", "r²SCAN relaxation (3 atoms, 1,089 k-points, 5 steps): 13 s on 4 vCPUs (Intel Xeon).", "r²SCAN relaxation (3 atoms, 5,415 k-points, 5 steps): 10 s on 16 vCPUs (Intel Xeon).", "r²SCAN single point with band energies (3 atoms, 1,089 k-points, bands at 310 k-points): 14 s on 4 vCPUs (Intel Xeon).", "Together these used 7.9 vCPU-minutes."]}}